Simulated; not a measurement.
{"formula": "KV2Br6", "space_group": "C2/m", "property": "electric field gradients and quadrupole couplings", "method": {"name": "r²SCAN+U+rVV10 (U = 1 eV on V)", "program": "dft", "known_error": "In our tests on 74 crystals, none a known magnet or with a U, 83 quadrupole couplings lay typically 10% from the measured ones, but small ones can be far off, and in four salts with nearly degenerate d orbitals Fe's Mössbauer splittings were mostly 1.6 to 3 times too large."}, "notes": ["The gradients are for atoms at rest. Vzz is the tensor's principal value of largest size. A coupling is the size of eQVzz/h, for the isotope's tabulated quadrupole moment Q (Stone, IAEA, INDC(NDS)-0833, 2021). A site's number counts its element's sites in the structure's order.", "The gradients are those of the magnetic state, whose order, uneven filling of the orbitals or slight distortion can give a site a gradient or an asymmetry that the structure's symmetry forbids. Where it makes a site's atoms differ, the largest is given. An NQR line leaves out the hyperfine field of that order, which would split it.", "The remaining notes are on the crystal's structure and ground state.", "r²SCAN+U+rVV10 can choose the wrong magnetic order, or give one to a crystal that really has none.", "With a U, an order of the d orbitals can distort a crystal far more than it really does."], "caution": "Some of these results are doubtful; see the notes after them.", "structure": {"cell": {"a": 6.698, "b": 11.612, "c": 7.047, "beta": 90.55}, "sites": [["K", "2a", 0, 0, 0], ["V", "4h", 0, 0.3328, 0.5], ["Br", "4i", 0.3745, 0, 0.287], ["Br", "8j", 0.1845, 0.1836, 0.7093]], "relaxed_in": "r²SCAN+U+rVV10 (U = 1 eV on V)", "starting_structure": "a calculated one from the Alexandria database"}, "values": {"sites": {"K": {"Vzz_1e21_V_per_m2": -0.9, "asymmetry": 0.16, "isotope": "39K", "quadrupole_coupling_size_MHz": 1.31, "highest_NQR_line_MHz": 0.658}, "V": {"Vzz_1e21_V_per_m2": 3.25, "asymmetry": 0.06, "isotope": "51V", "quadrupole_coupling_size_MHz": 4.08, "highest_NQR_line_MHz": 0.874}, "Br1": {"Vzz_1e21_V_per_m2": -16.8, "asymmetry": 0.34, "Vzz_axis": "at 87° to its shortest bond (to V)", "isotope": "79Br", "quadrupole_coupling_size_MHz": 126, "highest_NQR_line_MHz": 64.0}, "Br2": {"Vzz_1e21_V_per_m2": -15.4, "asymmetry": 0.38, "Vzz_axis": "at 89° to its shortest bond (to V)", "isotope": "79Br", "quadrupole_coupling_size_MHz": 115, "highest_NQR_line_MHz": 58.9}}}, "ground_state": {"method": "r²SCAN+U+rVV10", "program": "dft", "energy_above_hull_meV_per_atom": 25, "magnetic_order": "ferromagnetic", "kind_of_order_is_decided_in_this_method": false}, "notes_on_the_results": {"notes": ["By Löwdin's projections, Br1's p orbital along the axis of Vzz holds 1.93 electrons, and the two across it 1.78 each on average; Br2's p orbital along the axis of Vzz holds 1.93 electrons, and the two across it 1.79 each on average. These counts move charge from anions to cations, so they compare only between sites with like neighbours, and to about 0.03 electron. In our tests an imbalance of under 0.2 electron followed the gradient poorly.", "At K and V, a coarser mesh of k-points may change the gradient by up to a quarter, or by 0.04 × 10²¹ V/m² where it is small.", "The remaining notes are on the crystal's structure and ground state.", "The crystal's structure is within 0.1 Å of space group P-31m.", "The crystal's relaxation began in space group P-31m with 9 atoms in the primitive cell, and didn't keep that symmetry.", "The magnetic order is undecided, since the lowest states are too close to rank with confidence.", "The electrons with a U may settle in several states, and this is the lowest that a search found in this cell.", "The crystal comes out as a metal with its U, which suits insulators: a U favours moments, and an order of charges or orbitals that would open a gap can be missed."]}, "run_times": {"this_property": ["r²SCAN+U+rVV10 single point with electric field gradients, 2 runs (9 atoms, spin-polarised): 59 s (720 k-points) and 2.3 min (1,440 k-points) on 16 vCPUs.", "r²SCAN+U+rVV10 single point (9 atoms, 360 k-points, spin-polarised): 77 s on 16 vCPUs (Intel Xeon).", "Together these used 73 vCPU-minutes."]}}